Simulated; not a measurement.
{"formula": "Ba2GaNbO6", "space_group": "R-3m", "property": "orbital make-up of the electronic states", "method": {"name": "r²SCAN, with Löwdin's projections of the states", "program": "our DFT code", "known_error": "In our tests on 61 crystals, our DFT code and VASP agreed within 0.05 eV on a centre and 1 point on a share nine times in ten, but another choice of orbitals often changes a share by 10 to 60% of itself, and typically moves a centre by 0.1 eV, or by 0.3 for an early metal's d and 0.7 for a metal's p."}, "notes": ["Our DFT code projects the states on free atoms' orbitals, made orthogonal by Löwdin's method, and our own script averages over energy, so counts and shares are approximate.", "A shell's centre is the mean energy of the middle 80% of its filled states, over all its element's atoms, and its marks are the means around their 10% and 90% points. Its count includes its share of the bonds, so a formally empty shell has one too.", "What a shell has below the lowest energy that is counted, as in the 2s bands of N, O and F, is left out, so its count can be short.", "Energies are from the valence-band top, and states are counted down to −12 eV, or −17 for Ba 5p and Ga 4s. A shell may have gaps between its marks, so its centre is a mean and needn't be a level. Weight in a distant band can pull a mark far out, and the centre too.", "The shares of the highest filled and the lowest empty state are means over any states that are degenerate with them. Those within 0.3 eV can differ, since a flatter band nearby can outweigh that state.", "The rest of the states lies in shells that aren't named, such as most elements' outer s, or in no orbital, as between the atoms. Most metals' empty p shells aren't projected on, so their neighbours' counts and shares take in part of that weight.", "The empty d shell of Ba is projected on for the shares, and not for the counts.", "The d shell of Ba is wide enough to take in part of the neighbours' states, so its weight in the filled states can be too high.", "These states are calculated without spin–orbit coupling, which would split Ba 5p.", "The remaining notes are on the crystal's structure and ground state.", "In a wide-gap oxide of Ti, V, Nb, Ta, Mo or W, the gap in r²SCAN is typically 0 to 15% below the measured edge of absorption, by our tests."], "structure": {"cell": {"a": 5.797, "c": 28.47}, "sites": [["Ba", "6c", 0, 0, 0.1285], ["Ba", "6c", 0, 0, 0.2827], ["Ga", "6c", 0, 0, 0.4054], ["Nb", "3a", 0, 0, 0], ["Nb", "3b", 0, 0, 0.5], ["O", "18h", 0.1544, 0.8456, 0.4565], ["O", "18h", 0.1639, 0.8361, 0.0398]], "relaxed_in": "r²SCAN", "starting_structure": "a calculated one from the Alexandria database"}, "values": {"filled_shells": {"Ba 5p": {"electrons_per_atom": 5.9, "centre_eV": -10.41, "lower_mark_eV": -10.7, "upper_mark_eV": -9.2}, "Ga 4s": {"electrons_per_atom": 0.5, "centre_eV": -5.96, "lower_mark_eV": -6.5, "upper_mark_eV": -4.4}, "Ga 4p": {"electrons_per_atom": 0.8, "centre_eV": -3.63, "lower_mark_eV": -6.2, "upper_mark_eV": -1.8}, "Nb 4d": {"electrons_per_atom": 2.6, "centre_eV": -3.48, "lower_mark_eV": -5.6, "upper_mark_eV": -2.3}, "O 2p": {"electrons_per_atom": 5.1, "centre_eV": -1.89, "lower_mark_eV": -4.3, "upper_mark_eV": -0.4}}, "shares_within_0.3_eV_of_the_valence_band_top_percent": {"O 2p": 96, "Ba 5d": 2, "the rest": 2}, "shares_within_0.3_eV_of_the_conduction_band_bottom_percent": {"Nb 4d": 68, "O 2p": 19, "Ba 5d": 6, "Ga 4p": 2, "the rest": 5}, "shares_of_the_highest_filled_state_percent": {"O 2p": 99, "the rest": 1}, "shares_of_the_lowest_empty_state_percent": {"Nb 4d": 67, "O 2p": 17, "Ba 5d": 7, "Ga 4p": 5, "the rest": 5}}, "ground_state": {"method": "r²SCAN", "program": "our DFT code", "energy_above_hull_meV_per_atom": 45, "magnetic_order": "none"}, "notes_on_the_results": {"notes": ["The highest energy at which Ba 5p holds most of the states is −10.08 eV, and the next band begins 3.55 eV above that.", "The remaining notes are on the crystal's structure and ground state.", "The crystal lies 45 meV per atom above another structure of this formula, one from Alexandria in space group Fm-3m."]}, "run_times": {"this_property": ["Our DFT code, r²SCAN single point with density of states, 2 runs (20 atoms, 5×5×5 k-mesh, 11×11×11 k-mesh for the density of states): 25 to 37 s each on 16 vCPUs (AMD EPYC).", "Of these, the runs added for the analysis of the shells (methods run: r²SCAN) used 6.7 vCPU-minutes.", "Of these, the runs added for the analysis of the band edges (methods run: r²SCAN) used 9.9 vCPU-minutes.", "A calculation may also rest on runs that weren't added for it."]}}